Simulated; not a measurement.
{"series": "the core lines of amorphous SiO₂ between electrodes, by the electrode", "what_changes": "the electrode, and with it the interfaces' bonds and dipoles", "about": "These values are gathered from the members' own records, and the series may have further members that aren't given here. A pair of members is compared in the methods that have both. The methods disagree on it if two put it in opposite orders, each by more than any stated margin, and it's otherwise too close to tell if one is within that margin. Signs are counted likewise. A percentage is null where the mean size is within the margin. Agreement between methods doesn't show that they're right.", "quantities": [{"quantity": "the mean O 1s binding energy from the Fermi level, in eV", "methods_and_checks": ["XPS binding energies by ΔSCF in VASP 6.6.1, with plane waves to 420 eV and PAW potentials, in the meta-GGA r²SCAN, the meta-GGA LAK and the GGA PBEsol, each self-consistent. A binding energy is the total energy with one core electron taken from one atom, less the ground state's, with the atoms held. The valence electrons relax about the hole. The hole is spherical and has no spin, and the other core electrons are frozen, so there are no multiplets, spin–orbit splittings, satellites or widths. The structures were relaxed beforehand in our DFT code's r²SCAN. The runs have the one k-point (¼, ¼, 0), 0.2 eV of Gaussian smearing and no spin. The electron goes to the Fermi level, so the cell stays neutral. The hole's periodic images are removed by this study's own model of a Gaussian charge between grounded plates, with the oxide's calculated optical permittivity. The metal's electrons screen the hole, partly on its own atom, whose gain is counted in the bands within about 1 eV of the Fermi level. Holes are made only in the metal and within about 5.5 Å of it, since in so small a cell a further one and its images can pull the oxide's conduction band down to the Fermi level. Each binding energy is calculated as a difference from the same line in a gas, and put on an absolute scale by the measured O 1s at 539.9 eV in H₂O (as given in Huang, J. Chem. Theory Comput., 20, 7990, 2024). A shift uses no measured value. Against measurements, this study's HSE06 values (r²SCAN's at metals) were off on average by 0.32 eV (28.4%) in 55 shifts of atoms at interfaces or defects (with the right sign in 50 of the 51 of 0.3 eV or more), 0.33 eV (12.1%) in 16 shifts between layers (with the right sign in 16 of the 16 of 0.3 eV or more) and 0.42 eV (42% of a typical shift of 1 eV) in 38 lines counted from another element's or from a metal's Fermi level. Our marks are 25% with nine right signs in ten for each of the first two groups, and 0.5 eV for the third. By those, the first misses. Without GeO₂'s values, whose miss led us to change Ge's PAW file, the first group was 0.29 eV (26.6%) off, and the first misses. 49 more measured values have no calculated one. A measured peak's assignment to a bonding is itself often inferred, and some were measured on another shell, as Ga's and Ge's 3d. Of the shifts in the first two groups, O's 12 were 0.50 eV (32.1%) off. As a test of the frozen core, HSE06's shifts between gas molecules were set against all-electron ΔSCF in PySCF: O 1s was, on average over 15 shifts, 0.02 eV (1%) off. Each value is a layer's mean, in one small model, and atoms of one bonding differ by a few tenths of an eV in a glass. The core is frozen but for the hole."], "members": [{"member": "in a stack of amorphous HfO₂ and amorphous SiO₂ between TiN(001) electrodes with 1.7 more O per nm²", "note": "The clean stack has fields of its own, which a charged defect feels: its bands fall towards the boundary between the oxides from both sides, by about 1.2 eV through the SiO₂. At a gate the oxide's mean line has the screening of up to three holes, which the metal screens unevenly, so it's uncertain by a few tenths of an eV.", "r²SCAN": 532.67, "LAK": 532.76, "PBEsol": 532.59}, {"member": "in a stack of amorphous SiO₂ between Mo(110) electrodes with 1.8 more O per nm²", "note": "At a gate the oxide's mean line has the screening of up to three holes, which the metal screens unevenly, so it's uncertain by a few tenths of an eV.", "r²SCAN": 532.41, "LAK": 532.46, "PBEsol": 532.4}, {"member": "in a stack of amorphous SiO₂ between Pt(111) electrodes", "note": "At a gate the oxide's mean line has the screening of up to three holes, which the metal screens unevenly, so it's uncertain by a few tenths of an eV.", "r²SCAN": 532.08, "LAK": 532.2, "PBEsol": 532.08}, {"member": "in a stack of amorphous SiO₂ between Ru(0001) electrodes with 1.1 more O per nm²", "note": "At a gate the oxide's mean line has the screening of up to three holes, which the metal screens unevenly, so it's uncertain by a few tenths of an eV."}, {"member": "in a stack of amorphous SiO₂ between TaN(001) electrodes with 4.0 more O per nm²", "note": "At a gate the oxide's mean line has the screening of up to three holes, which the metal screens unevenly, so it's uncertain by a few tenths of an eV."}, {"member": "in a stack of amorphous SiO₂ between TiN(001) electrodes with 1.7 more O per nm²", "note": "At a gate the oxide's mean line has the screening of up to three holes, which the metal screens unevenly, so it's uncertain by a few tenths of an eV.", "r²SCAN": 532.74, "LAK": 532.86}, {"member": "in a stack of amorphous SiO₂ between W(110) electrodes with 1.8 more O per nm²", "note": "At a gate the oxide's mean line has the screening of up to three holes, which the metal screens unevenly, so it's uncertain by a few tenths of an eV.", "LAK": 532.67, "PBEsol": 532.64}]}, {"quantity": "the mean Si 2p binding energy from the Fermi level, in eV", "methods_and_checks": ["XPS binding energies by ΔSCF in VASP 6.6.1, with plane waves to 420 eV and PAW potentials, in the meta-GGA r²SCAN, the meta-GGA LAK and the GGA PBEsol, each self-consistent. A binding energy is the total energy with one core electron taken from one atom, less the ground state's, with the atoms held. The valence electrons relax about the hole. The hole is spherical and has no spin, and the other core electrons are frozen, so there are no multiplets, spin–orbit splittings, satellites or widths. The structures were relaxed beforehand in our DFT code's r²SCAN. The runs have the one k-point (¼, ¼, 0), 0.2 eV of Gaussian smearing and no spin. The electron goes to the Fermi level, so the cell stays neutral. The hole's periodic images are removed by this study's own model of a Gaussian charge between grounded plates, with the oxide's calculated optical permittivity. The metal's electrons screen the hole, partly on its own atom, whose gain is counted in the bands within about 1 eV of the Fermi level. Holes are made only in the metal and within about 5.5 Å of it, since in so small a cell a further one and its images can pull the oxide's conduction band down to the Fermi level. Each binding energy is calculated as a difference from the same line in a gas, and put on an absolute scale by the measured Si 2p at 107.3 eV in SiH₄ (as given in Ozaki, arXiv:1607.05544, 2016). A shift uses no measured value. Against measurements, this study's HSE06 values (r²SCAN's at metals) were off on average by 0.32 eV (28.4%) in 55 shifts of atoms at interfaces or defects (with the right sign in 50 of the 51 of 0.3 eV or more), 0.33 eV (12.1%) in 16 shifts between layers (with the right sign in 16 of the 16 of 0.3 eV or more) and 0.42 eV (42% of a typical shift of 1 eV) in 38 lines counted from another element's or from a metal's Fermi level. Our marks are 25% with nine right signs in ten for each of the first two groups, and 0.5 eV for the third. By those, the first misses. Without GeO₂'s values, whose miss led us to change Ge's PAW file, the first group was 0.29 eV (26.6%) off, and the first misses. 49 more measured values have no calculated one. A measured peak's assignment to a bonding is itself often inferred, and some were measured on another shell, as Ga's and Ge's 3d. Of the shifts in the first two groups, Si's 36 were 0.20 eV (10.8%) off. As a test of the frozen core, HSE06's shifts between gas molecules were set against all-electron ΔSCF in PySCF: Si 2p was, on average over 5 shifts, 0.26 eV (12%) too large. Each value is a layer's mean, in one small model, and atoms of one bonding differ by a few tenths of an eV in a glass. The core is frozen but for the hole."], "members": [{"member": "in a stack of amorphous HfO₂ and amorphous SiO₂ between TiN(001) electrodes with 1.7 more O per nm²", "note": "The clean stack has fields of its own, which a charged defect feels: its bands fall towards the boundary between the oxides from both sides, by about 1.2 eV through the SiO₂. At a gate the oxide's mean line has the screening of up to three holes, which the metal screens unevenly, so it's uncertain by a few tenths of an eV.", "r²SCAN": 103.44, "LAK": 103.65}, {"member": "in a stack of amorphous SiO₂ between Mo(110) electrodes with 1.8 more O per nm²", "note": "At a gate the oxide's mean line has the screening of up to three holes, which the metal screens unevenly, so it's uncertain by a few tenths of an eV."}, {"member": "in a stack of amorphous SiO₂ between Pt(111) electrodes", "note": "At a gate the oxide's mean line has the screening of up to three holes, which the metal screens unevenly, so it's uncertain by a few tenths of an eV.", "r²SCAN": 102.68, "LAK": 102.91, "PBEsol": 102.45}, {"member": "in a stack of amorphous SiO₂ between Ru(0001) electrodes with 1.1 more O per nm²", "note": "At a gate the oxide's mean line has the screening of up to three holes, which the metal screens unevenly, so it's uncertain by a few tenths of an eV."}, {"member": "in a stack of amorphous SiO₂ between TaN(001) electrodes with 4.0 more O per nm²", "note": "At a gate the oxide's mean line has the screening of up to three holes, which the metal screens unevenly, so it's uncertain by a few tenths of an eV."}, {"member": "in a stack of amorphous SiO₂ between TiN(001) electrodes with 1.7 more O per nm²", "note": "At a gate the oxide's mean line has the screening of up to three holes, which the metal screens unevenly, so it's uncertain by a few tenths of an eV.", "r²SCAN": 103.73, "LAK": 103.95, "PBEsol": 103.39}, {"member": "in a stack of amorphous SiO₂ between W(110) electrodes with 1.8 more O per nm²", "note": "At a gate the oxide's mean line has the screening of up to three holes, which the metal screens unevenly, so it's uncertain by a few tenths of an eV."}]}]}